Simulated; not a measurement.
{"formula": "Sc3As2Se", "space_group": "Immm", "property": "plasma frequency and Fermi velocity", "method": {"name": "r²SCAN", "program": "The DFT code and BoltzTraP2 26.3.1", "known_error": "In our tests on 28 metals, its plasma frequencies missed the measured ones by 13% in the median and were mostly too high, most of all in the magnets Fe and FeSn, at 1.7 and 2.6 times the measured."}, "notes": ["BoltzTraP2 interpolated the bands from 290 irreducible k-points. The sums over the Fermi surface are at 300 K, without spin–orbit coupling. The plasma frequency is Drude's, unscreened. All electrons are taken to have one mean free path λ, which isn't calculated. Correlations that make electrons heavier are left out."], "values": {"plasma_frequency_eV": 3.99, "rms_fermi_velocity_1e5_m_per_s": 6.4, "resistivity_times_mean_free_path_1e-16_ohm_m2": 20.4, "lowest_plasma_frequency_eV": 3.69, "highest_plasma_frequency_eV": 4.28, "resistivity_times_mean_free_path_along_best_axis_1e-16_ohm_m2": 18.6, "resistivity_times_mean_free_path_along_worst_axis_1e-16_ohm_m2": 23.7}, "structure": {"cell": {"a": 3.864, "b": 5.468, "c": 11.618}, "sites": [["Sc", "2a", 0, 0, 0], ["Sc", "4i", 0, 0, 0.3261], ["As", "4j", 0.5, 0, 0.165], ["Se", "2d", 0.5, 0, 0.5]], "relaxed_in": "r²SCAN", "starting_structure": "a calculated one from the Open Quantum Materials Database"}, "ground_state": {"method": "r²SCAN", "program": "dft", "energy_above_hull_meV_per_atom": 0, "magnetic_order": "none"}, "notes_on_the_results": {"notes": ["The plasma frequency is 4.28 eV along b, 3.97 along c and 3.69 along a, with a root mean square of 3.99.", "The resistivity times λ is 18.6 × 10⁻¹⁶ Ω m² along b, 19.7 along c and 23.7 along a, with a harmonic mean of 20.4."]}, "run_times": {"this_property": ["r²SCAN single point with band energies, 2 runs (6 atoms, 360 k-points): 8 s (bands at 110 k-points) and 21 s (bands at 290 k-points) on 4 vCPUs.", "r²SCAN single point with band energies (6 atoms, 360 k-points, bands at 320 k-points): 9 s on 16 vCPUs (Intel Xeon).", "BoltzTraP2, band interpolation and Boltzmann transport, 2 runs (6 atoms, 3 bands): 5 s (110 irreducible k-points) and 5 s (290 irreducible k-points) on 4 vCPUs (Intel Xeon).", "Together these used 5.0 vCPU-minutes."]}}